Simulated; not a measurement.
{"formula": "TlSbBr4", "space_group": "C2/c", "property": "band gap", "method": {"name": "HSE06, without phonons or spin–orbit coupling, but for the values that name the coupling", "program": "dft", "known_error": "In our tests on 31 oxides and halides of Zn, Cd, Ga, In, Ge, Sn or Sb, HSE06's gap was nearly always narrower than the measured one, by 0.55 eV on average."}, "notes": ["HSE06's band edges were sought on its k-mesh, at points where the ground state's bands lie at or near their edges, and where its own levels pointed to a narrower gap. So a place that symmetry doesn't fix is usually taken from those bands, and is only rough.", "The change that spin–orbit coupling makes to the gap is from HSE06 made self-consistent with it.", "In our tests on five halides of Tl or Pb, HSE06's gap with the coupling was 0.4 to 1.0 eV narrower than the measured one.", "Coordinates of k are in the reciprocal axes of the conventional cell."], "caution": "The crystal's structure or ground state is in some doubt; see the notes after the results.", "values": {"band_gap_eV": 2.93, "gap_type": "indirect, but nearly direct", "valence_top_at": "near k = (0.56, 0.07, −0.09)", "conduction_bottom_at": "near k = (0.42, 1, −0.21)", "least_direct_gap_eV": 2.96, "least_direct_gap_at": "near k = (0.51, 0, 0.22)", "band_gap_with_spin_orbit_eV": 2.83, "least_direct_gap_with_spin_orbit_eV": 2.85}, "structure": {"cell": {"a": 9.394, "b": 14.56, "c": 6.664, "beta": 117.62}, "sites": [["Tl", "4e", 0, 0.1131, 0.25], ["Sb", "4e", 0, 0.4352, 0.25], ["Br", "8f", 0.2793, 0.4272, 0.1964], ["Br", "8f", 0.1115, 0.318, 0.5721]], "relaxed_in": "r²SCAN+rVV10", "starting_structure": "a calculated one from the Alexandria database"}, "ground_state": {"method": "r²SCAN+rVV10", "program": "dft", "energy_above_hull_meV_per_atom": 26, "band_gap_eV": 2.45, "band_gap_with_spin_orbit_eV": 2.36, "magnetic_order": "none"}, "notes_on_the_results": {"notes": ["The remaining notes are on the crystal's structure and ground state.", "The crystal's relaxation moved far from the starting structure."]}, "run_times": {"this_property": ["HSE06 single point with band energies, 2 runs (12 atoms): 9 s (12 k-points, bands at 3 k-points) and 17 s (24 k-points, bands at 6 k-points) on 16 vCPUs (AMD EPYC).", "HSE06+SOC single point with band energies (12 atoms, 12 k-points, bands at 3 k-points): 82 s on 16 vCPUs (AMD EPYC).", "Together these used 29 vCPU-minutes."]}}